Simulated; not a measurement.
{"formula": "Sr3MoO6", "space_group": "R-3", "property": "lattice thermal conductivity", "of": {"temperature_K": 300}, "method": {"name": "the phonons' Boltzmann equation with three-phonon, four-phonon and isotope scattering, and wave-like tunnelling between branches, on forces from r²SCAN", "program": "The DFT code, phono3py 4.13 and FourPhonon 1.3, with our own scripts for the force constants", "known_error": "In our test of r²SCAN near 300 K on 44 crystals that are bonded in three dimensions, it lay typically 13% above single crystals' measured values and 50% above polycrystals', and one in ten was off by a factor of 2."}, "notes": ["The crystal is taken as perfectly ordered, and any mixing of its elements on one kind of site, as in a solid solution, would usually lower the conductivity, and greatly if their masses differ widely.", "The conductivity is a mean over directions, for the perfect lattice as it is at 0 K, whether or not that survives to this temperature.", "The force constants were fitted to the forces in 70 randomly displaced supercells, with Born charges found by perturbation theory with r²SCAN.", "The strongest bonds set the cubic forces' share, which says little of a loosely held atom.", "The carriers' medians are weighted by the heat that each mode carries, and that of the free path needn't be the product of the other two. These medians follow whichever modes still carry the heat, so more scattering can raise them.", "Branches are counted from the lowest at each wavevector.", "The phonons' mesh has 375 wavevectors, and a listed mode's share of the heat is that of all its equivalent wavevectors together. The modes nearest Γ also stand for the longer waves that the mesh misses, so their shares, and those of the lowest frequencies, depend on the mesh.", "Tunnelling between branches is in the conductivity, and is left out of the shares of the heat and of the medians.", "An element's sites are numbered in the order in which the structure lists them.", "Wavevectors q are in the reciprocal axes of the conventional cell.", "The remaining notes are on the crystal's structure and ground state.", "The gap in r²SCAN is typically 20 to 30% too narrow, by our tests."], "structure": {"cell": {"a": 9.817, "c": 11.451}, "sites": [["Sr", "18f", 0.0411, 0.2698, 0.2052], ["Mo", "3a", 0, 0, 0], ["Mo", "3b", 0, 0, 0.5], ["O", "18f", 0.0259, 0.1709, 0.9014], ["O", "18f", 0.0255, 0.1763, 0.4069]], "relaxed_in": "r²SCAN", "starting_structure": "a calculated one from the Alexandria database"}, "values": {"conductivity_W_per_m_K": 5.3, "conductivity_by_axis_W_per_m_K": {"a": 5.6, "b": 5.6, "c": 4.6}, "isotopically_pure_conductivity_W_per_m_K": 5.3, "conductivity_in_100_nm_grains_W_per_m_K": 3.1, "conductivity_by_axis_within_one_100_nm_grain_W_per_m_K": {"a": 3.3, "b": 3.3, "c": 2.7}, "frequency_below_which_heat_is_carried_in_100_nm_grains_cm-1": {"50%": 58, "90%": 157}, "percent_of_heat_by_the_lowest_three_branches_in_100_nm_grains": 69, "lattice_thermal_diffusivity_mm2_per_s": 2.5, "isochoric_heat_capacity_MJ_per_m3_K": 2.12, "heat_carriers": {"median_free_path_nm": 68, "median_speed_km_per_s": 2.7, "median_lifetime_ps": 22, "percent_of_heat_capacity_that_carries_half_the_heat": 0.48}, "frequency_below_which_heat_is_carried_cm-1": {"50%": 47, "90%": 118}, "percent_of_heat_by_frequency_cm-1": {"0 to 20": 8, "20 to 40": 25, "40 to 60": 36, "60 to 80": 12, "80 to 100": 6, "100 to 120": 2, "120 to 140": 2, "140 to 160": 2, "160 to 180": 2, "over 180": 3}, "percent_of_heat_by_branch": {"1": 25, "2": 29, "3": 27, "4": 3, "5": 2, "6": 2, "7 to 60": 12}, "modes_that_carry_the_most_heat": [{"branch": 3, "at": "q = (1/5, 0, 0)", "equivalent_wavevectors": 6, "frequency_cm-1": 46, "speed_km_per_s": 5.7, "lifetime_ps": 36, "percent_of_heat": 9.6}, {"branch": 2, "at": "q = (1/5, 0, 0)", "equivalent_wavevectors": 6, "frequency_cm-1": 25, "speed_km_per_s": 3.2, "lifetime_ps": 67, "percent_of_heat": 5.7}, {"branch": 3, "at": "q = (0, 1/5, 1/5)", "equivalent_wavevectors": 6, "frequency_cm-1": 54, "speed_km_per_s": 5.5, "lifetime_ps": 23, "percent_of_heat": 4.6}, {"branch": 3, "at": "q = (1/5, 0, 1/5)", "equivalent_wavevectors": 6, "frequency_cm-1": 54, "speed_km_per_s": 5.3, "lifetime_ps": 20, "percent_of_heat": 3.9}, {"branch": 1, "at": "q = (1/5, 0, 0)", "equivalent_wavevectors": 6, "frequency_cm-1": 18, "speed_km_per_s": 2.3, "lifetime_ps": 85, "percent_of_heat": 3.7}, {"branch": 2, "at": "q = (1/5, 0, 1/5)", "equivalent_wavevectors": 6, "frequency_cm-1": 30, "speed_km_per_s": 3.1, "lifetime_ps": 50, "percent_of_heat": 3.2}, {"branch": 2, "at": "q = (0, 1/5, 1/5)", "equivalent_wavevectors": 6, "frequency_cm-1": 29, "speed_km_per_s": 3.0, "lifetime_ps": 43, "percent_of_heat": 2.6}, {"branch": 1, "at": "q = (0, 1/5, 1/5)", "equivalent_wavevectors": 6, "frequency_cm-1": 27, "speed_km_per_s": 2.7, "lifetime_ps": 49, "percent_of_heat": 2.4}], "heat_capacity_weighted_anharmonic_linewidth_percent_of_frequency": 2.5, "cubic_forces_at_classical_thermal_displacements_percent_of_harmonic": 16, "four_phonon_percent_of_heat_carrying_phonons_scattering": 4, "tunnelling_percent_of_conductivity": 7}, "ground_state": {"method": "r²SCAN", "program": "dft", "energy_above_hull_meV_per_atom": 27, "magnetic_order": "none"}, "notes_on_the_results": {"notes": ["The conductivity would be 4% higher without four-phonon scattering, and unchanged in the relaxation-time approximation.", "Our own correction for the longest sound waves, which phono3py's mesh samples poorly, gives 17% of the conductivity.", "The grains' walls are taken to scatter every phonon. The conductivity in grains includes 0.37 W/(m K) of tunnelling, which was calculated again with the walls' scattering added to the modes' widths. The values by axis within one grain include tunnelling.", "Tunnelling isn't calculated again for the mean values without four-phonon scattering and with one isotope of each element, but is held at 0.38 W/(m K).", "By the fitted force constants, the lowest optical mode at Γ is 84 cm⁻¹, with 76% of its kinetic energy on Sr, 12% on O and 11% on Mo; and the lowest mode of the waves that double the cell, at q = (1/2, 0, 1/2), is 59 cm⁻¹, with 63% of its kinetic energy on Sr, 21% on Mo (21% on Mo2) and 16% on O (14% on O2). A mode can be low because its atoms are heavy, so these shares needn't show which atom is held most loosely.", "A separate calculation of its harmonic spectrum, by frozen waves, found no imaginary mode at its own wavevectors.", "The remaining notes are on the crystal's structure and ground state.", "The crystal lies 27 meV per atom above another structure of this formula, one built by analogy with a form of Sr₃WO₆, in space group P1."]}, "run_times": {"this_property": ["Drawing of randomly displaced supercells: 2 s on 4 vCPUs (Intel Xeon).", "r²SCAN single point, 62 runs: from 8 s (100 atoms, 2 k-points) to 28 s (100 atoms, 2×2×2 k-mesh) on 16 vCPUs, summing to 14 min.", "r²SCAN single point, 12 runs (60 atoms, 4 k-points): 18 to 24 s each on 4 vCPUs (AMD EPYC), summing to 4.4 min.", "r²SCAN DFPT permittivity and Born charges with their ground state (20 atoms, 54 k-points, further k-points of its own for the field's response): 16 s on 16 vCPUs (AMD EPYC).", "phono3py and FourPhonon, phonon Boltzmann transport with three-phonon scattering and randomly sampled four-phonon processes, after a fit of force constants to given forces (20 atoms, 375 three-phonon q-points): 4.7 min on 16 vCPUs (AMD EPYC).", "Together these used 5.4 vCPU-hours."]}}